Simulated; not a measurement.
{"formula": "BaCa4Mg5", "space_group": "P4/mmm", "property": "plasma frequency and Fermi velocity", "method": {"name": "r²SCAN", "program": "The DFT code and BoltzTraP2 26.3.1", "known_error": "In our tests on 28 metals, its plasma frequencies missed the measured ones by 13% in the median and were mostly too high, most of all in the magnets Fe and FeSn, at 1.7 and 2.6 times the measured."}, "notes": ["BoltzTraP2 interpolated the bands from 2760 irreducible k-points. The sums over the Fermi surface are at 300 K, without spin–orbit coupling. The plasma frequency is Drude's, unscreened. All electrons are taken to have one mean free path λ, which isn't calculated. Correlations that make electrons heavier are left out."], "values": {"plasma_frequency_eV": 4.23, "rms_fermi_velocity_1e5_m_per_s": 5.34, "resistivity_times_mean_free_path_1e-16_ohm_m2": 16.4, "lowest_plasma_frequency_eV": 3.62, "highest_plasma_frequency_eV": 4.51, "resistivity_times_mean_free_path_along_best_axis_1e-16_ohm_m2": 14.6, "resistivity_times_mean_free_path_along_worst_axis_1e-16_ohm_m2": 21.6}, "structure": {"cell": {"a": 4.034, "c": 20.424}, "sites": [["Ba", "1a", 0, 0, 0], ["Ca", "2g", 0, 0, 0.2133], ["Ca", "2g", 0, 0, 0.4048], ["Mg", "1d", 0.5, 0.5, 0.5], ["Mg", "2h", 0.5, 0.5, 0.1212], ["Mg", "2h", 0.5, 0.5, 0.3088]], "relaxed_in": "r²SCAN", "starting_structure": "a calculated one from the Alexandria database"}, "ground_state": {"method": "r²SCAN", "program": "dft", "energy_above_hull_meV_per_atom": 30, "magnetic_order": "none"}, "notes_on_the_results": {"notes": ["The plasma frequency is 4.51 eV in the ab plane and 3.62 along c, with a root mean square of 4.23. On their own k-mesh, these sums have 0.80 states per eV and atom at the Fermi level.", "The resistivity times λ is 14.6 × 10⁻¹⁶ Ω m² in the ab plane and 21.6 along c, with a harmonic mean of 16.4."]}, "run_times": {"this_property": ["r²SCAN single point with band energies (10 atoms, 128 k-points, bands at 40 k-points): 14 s on 4 vCPUs (AMD EPYC).", "r²SCAN single point with band energies, 11 runs (10 atoms, 128 k-points): from 12 s (bands at 84 k-points) to 40 s (bands at 1,380 k-points) on 16 vCPUs (AMD EPYC), summing to 4.1 min.", "BoltzTraP2, band interpolation and Boltzmann transport, 6 runs (10 atoms): from 5 s (10 bands, 40 irreducible k-points) to 63 s (11 bands, 2,760 irreducible k-points) on 4 vCPUs (AMD EPYC), summing to 1.8 min.", "Together these used 74 vCPU-minutes."]}}